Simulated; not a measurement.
{"formula": "FeIr5Al6", "space_group": "Cmmm", "property": "Bader charges", "method": {"name": "r²SCAN, with Bader's analysis of the density", "program": "our DFT code", "known_error": "In our tests on over 100 crystals, our DFT code's and VASP's mean charges of an element differed by 0.01 e in the median, and by about 0.3 e at most, in perchlorates, where our DFT code's match a calculation with all the electrons."}, "notes": ["Sites are numbered by element in the order of the structure's list, and are given only where an element's atoms differ by 0.05 e or more.", "A Bader charge is not an oxidation state: in a salt it's usually smaller, and in an alloy it also counts how the atoms share the space.", "Our own script averages the atoms' charges, and gives any maximum of the density on a bond between two like atoms of a non-metal or metalloid to those atoms.", "Electrons between the atoms, as in an electride, count as an atom's unless the density has a maximum there.", "The values leave out spin–orbit coupling."], "structure": {"cell": {"a": 4.198, "b": 12.598, "c": 5.936}, "sites": [["Fe", "2a", 0, 0, 0], ["Ir", "2d", 0, 0, 0.5], ["Ir", "4i", 0, 0.3335, 0], ["Ir", "4j", 0, 0.3322, 0.5], ["Al", "4l", 0, 0.5, 0.2411], ["Al", "8n", 0, 0.1626, 0.2447]], "relaxed_in": "r²SCAN", "starting_structure": "a calculated one from the Alexandria database"}, "values": {"mean_charges_e": {"Fe": -1.01, "Ir": -2.5, "Al": 2.26}, "charges_of_unlike_sites_e": {"Ir1": -2.74, "Ir2": -2.79, "Ir3": -2.1}, "mean_basin_volumes_Å3": {"Fe": 15.2, "Ir": 23.3, "Al": 4.2}}, "ground_state": {"method": "r²SCAN", "program": "our DFT code", "energy_above_hull_meV_per_atom": 0, "magnetic_order": "none"}, "run_times": {"this_property": ["Our DFT code, r²SCAN single point with Bader charges (12 atoms, 540 k-points): 46 s on 4 vCPUs (AMD EPYC)."]}}